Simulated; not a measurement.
{"formula": "La2PdPtZn4", "space_group": "Amm2", "property": "surface energy and work function", "of": {"face": "(1 0 0)", "terminations": ["half a plane of Zn, with Zn at 0.87 Å and LaPd at 2.25 Å beneath it as cut", "half a plane of Zn, with LaPt at 1.40 Å beneath it as cut"]}, "method": {"name": "r²SCAN on a slab", "program": "dft", "known_error": "In our r²SCAN tests, work functions were 0.2 eV too low on average and up to 0.7 (37 faces of 16 crystals), and five elements' mean surface energies within 21% of measurement; compounds' are untested."}, "notes": ["The surface stress is rough: in our test on one face of a metal, it went from 0.8 to 1.9 N/m with the mesh and the thickness.", "The cut leaves half of one plane on each side, and a face that ends in a whole plane can have very different values.", "The cut breaks 20.6 La–Zn (3.16 to 3.37 Å), 9.2 Pt–Zn (2.68 to 2.69 Å), 9.2 Zn–Zn (2.80 to 3.17 Å), 4.6 La–La (3.93 Å) and 2.3 Pd–Zn (2.68 Å) bonds per nm², for the two new faces together.", "The slab's two sides differ, so its energy and stress are their means, and any pair of numbers is in the order of the terminations.", "The slab is bare and stoichiometric. A learned potential (PET-OMat) chose its cut and starting positions, from which r²SCAN relaxed it, with its middle held. A reconstruction may have been missed, and no other thickness was tried.", "The values leave out spin–orbit coupling."], "structure": {"cell": {"a": 7.308, "b": 4.361, "c": 9.996}, "sites": [["La", "2a", 0, 0, 0], ["La", "2b", 0.5, 0, 0.1442], ["Pd", "2a", 0, 0, 0.2824], ["Pt", "2b", 0.5, 0, 0.8596], ["Zn", "4c", 0.1897, 0, 0.7148], ["Zn", "4c", 0.3086, 0, 0.4279]], "relaxed_in": "r²SCAN", "starting_structure": "a calculated one from the Open Quantum Materials Database", "slab": {"atoms": 32, "thickness_A": 14.6, "surface_cell": {"a": 4.36, "b": 10.0, "gamma": 90.0}}}, "values": {"mean_surface_energy_J_per_m2": 1.14, "work_function_eV": [3.9, 3.45], "mean_tensile_surface_stress_averaged_over_directions_N_per_m": 0.8, "outer_atoms_move_out_from_slab_middle_A": [{"Zn": -0.29}, {"Zn": -0.18}]}, "ground_state": {"method": "r²SCAN", "program": "dft", "energy_above_hull_meV_per_atom": 12, "magnetic_order": "none"}, "notes_on_the_results": {"notes": ["Another cut of this face gives 1.12 J/m², as the mean of its two sides."]}, "run_times": {"this_property": ["The learned potential PET-OMat, first guess at the structure, which DFT may not use (8 atoms): 10 s on 4 vCPUs (Intel Xeon).", "The learned potential PET-OMat, screening and relaxations of candidate slabs, 3 runs (at most 112 atoms): from 44 s (1 face) to 3.5 min (13 faces) on 16 vCPUs, summing to 5.0 min.", "r²SCAN relaxation in a fixed cell, 5 runs (cell with vacuum): from 30 s (16 atoms, 81 k-points, 5 steps) to 2.6 min (48 atoms, 27 k-points, 5 steps) on 16 vCPUs (AMD EPYC), summing to 5.7 min.", "r²SCAN single point, 10 runs: from 18 s (8 atoms, 1,352 k-points) to 2.4 min (48 atoms, 52 k-points, cell with vacuum) on 16 vCPUs, summing to 11 min.", "Together these used 5.8 vCPU-hours.", "These runs were for 5 cuts of its faces together."]}}